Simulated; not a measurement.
{"formula": "CaFe3O5", "space_group": "Cmcm", "property": "lattice thermal conductivity", "of": {"temperature_K": 300}, "method": {"name": "the phonons' Boltzmann equation with three-phonon, four-phonon and isotope scattering but none by spins, and wave-like tunnelling between branches, on forces from r²SCAN+U", "program": "The DFT code, phono3py 4.13 and FourPhonon 1.3, with our own scripts for the force constants", "known_error": "In our test of r²SCAN near 300 K on 44 crystals that are bonded in three dimensions, it lay typically 13% above single crystals' measured values and 50% above polycrystals', and one in ten was off by a factor of 2. None of those was a metal or a magnet, or held hydrogen."}, "notes": ["The conductivity is a mean over directions, for the perfect lattice as it is at 0 K, whether or not that survives to this temperature.", "The force constants were fitted to the forces in 40 randomly displaced supercells, with Born charges found by perturbation theory with PBEsol+U, on the crystal as relaxed in that, with a U of 3.5 eV on Fe.", "The strongest bonds set the cubic forces' share, which says little of a loosely held atom.", "The carriers' medians are weighted by the heat that each mode carries, and that of the free path needn't be the product of the other two. These medians follow whichever modes still carry the heat, so more scattering can raise them.", "Branches are counted from the lowest at each wavevector.", "The phonons' mesh has 390 wavevectors, and a listed mode's share of the heat is that of all its equivalent wavevectors together. The modes nearest Γ also stand for the longer waves that the mesh misses, so their shares, and those of the lowest frequencies, depend on the mesh.", "Tunnelling between branches is in the conductivity, and is left out of the shares of the heat and of the medians.", "The grains' walls are taken to scatter every phonon. The values by axis within one grain have the bulk crystal's tunnelling.", "An element's sites are numbered in the order in which the structure lists them.", "The heat capacity and the diffusivity too are the vibrations' alone.", "Wavevectors q are in the reciprocal axes of the conventional cell.", "The remaining notes are on the crystal's structure and ground state.", "In our tests on oxides, the gap in r²SCAN with a U missed measured ones by 0.5 eV on average, and was about as often too wide as too narrow.", "r²SCAN+U can choose the wrong magnetic order, or give one to a crystal that really has none."], "caution": "The crystal's structure or ground state is in some doubt; see the notes after the results.", "values": {"conductivity_W_per_m_K": 5.8, "conductivity_by_axis_W_per_m_K": {"a": 7.4, "b": 5.3, "c": 4.6}, "isotopically_pure_conductivity_W_per_m_K": 5.8, "conductivity_in_100_nm_grains_W_per_m_K": 4.4, "conductivity_by_axis_within_one_100_nm_grain_W_per_m_K": {"a": 6.0, "b": 3.8, "c": 3.4}, "frequency_below_which_heat_is_carried_in_100_nm_grains_cm-1": {"50%": 104, "90%": 286}, "percent_of_heat_by_the_lowest_three_branches_in_100_nm_grains": 42, "lattice_thermal_diffusivity_mm2_per_s": 1.9, "isochoric_heat_capacity_MJ_per_m3_K": 3.1, "heat_carriers": {"median_free_path_nm": 21, "median_speed_km_per_s": 3.5, "median_lifetime_ps": 5.3, "percent_of_heat_capacity_that_carries_half_the_heat": 0.77}, "frequency_below_which_heat_is_carried_cm-1": {"50%": 90, "90%": 256}, "percent_of_heat_by_frequency_cm-1": {"0 to 50": 25, "50 to 100": 35, "100 to 150": 13, "150 to 200": 10, "200 to 250": 6, "250 to 300": 4, "300 to 350": 2, "over 350": 5}, "percent_of_heat_by_branch": {"1": 20, "2": 19, "3": 13, "4": 6, "5": 11, "6": 3, "7 to 54": 29}, "modes_that_carry_the_most_heat": [{"branch": 3, "at": "q = (0, 1/5, 0)", "equivalent_wavevectors": 2, "frequency_cm-1": 47, "speed_km_per_s": 7.0, "lifetime_ps": 30, "percent_of_heat": 4.4}, {"branch": 2, "at": "q = (1/13, 1/5, 0)", "equivalent_wavevectors": 4, "frequency_cm-1": 44, "speed_km_per_s": 4.0, "lifetime_ps": 34, "percent_of_heat": 3.7}, {"branch": 5, "at": "q = (1/13, 0, 1/3)", "equivalent_wavevectors": 4, "frequency_cm-1": 90, "speed_km_per_s": 6.8, "lifetime_ps": 9.7, "percent_of_heat": 3.2}, {"branch": 1, "at": "q = (0, 0, 1/3)", "equivalent_wavevectors": 2, "frequency_cm-1": 33, "speed_km_per_s": 3.7, "lifetime_ps": 40, "percent_of_heat": 2.7}, {"branch": 5, "at": "q = (0, 1/5, 1/3)", "equivalent_wavevectors": 4, "frequency_cm-1": 81, "speed_km_per_s": 6.4, "lifetime_ps": 8.9, "percent_of_heat": 2.6}, {"branch": 5, "at": "q = (1/13, 1/5, 1/3)", "equivalent_wavevectors": 8, "frequency_cm-1": 100, "speed_km_per_s": 6.3, "lifetime_ps": 5.4, "percent_of_heat": 2.6}, {"branch": 1, "at": "q = (0, 1/5, 0)", "equivalent_wavevectors": 2, "frequency_cm-1": 26, "speed_km_per_s": 3.7, "lifetime_ps": 59, "percent_of_heat": 2.4}, {"branch": 3, "at": "q = (1/13, 0, 0)", "equivalent_wavevectors": 2, "frequency_cm-1": 66, "speed_km_per_s": 7.5, "lifetime_ps": 9.5, "percent_of_heat": 2.2}], "heat_capacity_weighted_anharmonic_linewidth_percent_of_frequency": 3.0, "cubic_forces_at_classical_thermal_displacements_percent_of_harmonic": 16, "four_phonon_percent_of_heat_carrying_phonons_scattering": 9, "tunnelling_percent_of_conductivity": 10}, "structure": {"cell": {"a": 3.032, "b": 10.109, "c": 12.585}, "sites": [["Ca", "4c", 0, 0.4784, 0.25], ["Fe", "4a", 0, 0, 0], ["Fe", "8f", 0, 0.2669, 0.6101], ["O", "4c", 0, 0.8074, 0.25], ["O", "8f", 0, 0.0969, 0.1357], ["O", "8f", 0, 0.3486, 0.0529]], "relaxed_in": "r²SCAN+U (U = 2.5 eV on Fe)", "starting_structure": "a measured one from the Crystallography Open Database"}, "ground_state": {"method": "r²SCAN+U", "program": "dft", "energy_above_hull_meV_per_atom": 0, "magnetic_order": "antiferromagnetic"}, "notes_on_the_results": {"notes": ["The forces are those of the antiferromagnetic state that was calculated, at 0 K. Its spins or orbitals then have less symmetry than the crystal, so the fit averages the force constants over their domains, and misses the harmonic forces by 0.5%. Heat that the spins carry is left out, and so is their scattering of phonons. That scattering would lower the lattice's part, above all where the spins are disordered. In our test at 300 K, MnF₂, MnO and MnTe, and NiO and Fe₂O₃ with a U, came out at 0.7 to 1.4 times their measured conductivities, but Cr₂O₃ at 3.4 times.", "The conductivity would be 10% higher without four-phonon scattering, and 1% lower in the relaxation-time approximation.", "Our own correction for the longest sound waves, which phono3py's mesh samples poorly, gives 13% of the conductivity.", "Tunnelling isn't calculated again for the mean values without four-phonon scattering, with one isotope of each element and in grains, but is held at 0.59 W/(m K).", "By the fitted force constants, the lowest optical mode at Γ is 78 cm⁻¹, moving the atoms mostly along a, with 83% of its kinetic energy on Fe (50% on Fe2 and 33% on Fe1) and 17% on O (11% on O3); and the lowest mode of the waves that double the cell, at q = (0, 0, 1/2), is 50 cm⁻¹, moving the atoms mostly along b, with 59% of its kinetic energy on Fe (37% on Fe2 and 21% on Fe1), 27% on O (12% on O3 and 10% on O2) and 14% on Ca.", "A separate calculation of its harmonic spectrum, by frozen waves, found no imaginary mode at its own wavevectors.", "The remaining notes are on the crystal's structure and ground state.", "The lowest calculated mixture of competing phases rests on the fitted energy of Fe, with which that metal's compounds are usually off by 0.1 eV for each of its atoms, and seldom by over 0.3. Alloys and other metal-rich compounds of Fe are left out in r²SCAN+U, and one of them might lower the mixture.", "In its magnetic order, a distortion shifts atoms by up to 0.01 Å, which is averaged out in the structure that is given."]}, "run_times": {"this_property": ["Drawing of randomly displaced supercells: 3 s on 4 vCPUs (AMD EPYC).", "r²SCAN+U single point, 44 runs (spin-polarised): from 1.7 min (144 atoms, 4 k-points) to 6.6 min (180 atoms, 8 k-points) on 16 vCPUs (AMD EPYC), summing to 2.5 h.", "PBEsol+U single point, 2 runs (36 atoms, 24 k-points, spin-polarised): 17 to 21 s each on 4 vCPUs (AMD EPYC).", "PBEsol+U single point (36 atoms, 96 k-points, spin-polarised): 31 s on 16 vCPUs (AMD EPYC).", "PBEsol+U search for the lowest filling of the orbitals (36 atoms, 10 k-points, spin-polarised, light settings): 85 s on 4 vCPUs (AMD EPYC).", "PBEsol+U relaxation (36 atoms, 24 k-points, spin-polarised, 6 steps): 15 s on 16 vCPUs (AMD EPYC).", "PBEsol+U single point with band energies, 2 runs (36 atoms, 96 k-points, spin-polarised): 34 s (bands at 31 k-points) and 58 s (bands at 76 k-points) on 16 vCPUs (AMD EPYC).", "PBEsol+U DFPT permittivity and Born charges with their ground state (36 atoms, 60 k-points, 144-point k-mesh for the field's response in a reduced basis, spin-polarised): 11 min on 32 vCPUs (AMD EPYC).", "phono3py and FourPhonon, phonon Boltzmann transport with three-phonon scattering and randomly sampled four-phonon processes, after a fit of force constants to given forces (18 atoms, 390 three-phonon q-points): 6.1 min on 16 vCPUs (AMD EPYC).", "Together these used 48 vCPU-hours."]}}